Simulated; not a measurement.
{"formula": "Sr3P2O2S6", "space_group": "P-3m1", "property": "electric field gradients and quadrupole couplings", "method": {"name": "r²SCAN", "program": "dft", "known_error": "In our tests on 74 crystals, 83 quadrupole couplings of various elements lay typically 10% from the measured ones, and within 25% four times in five, though small ones can be far off."}, "notes": ["The gradients are for atoms at rest. Vzz is the tensor's principal value of largest size. A coupling is the size of eQVzz/h, for the isotope's tabulated quadrupole moment Q (Stone, IAEA, INDC(NDS)-0833, 2021). A site's number counts its element's sites in the structure's order.", "The remaining notes are on the crystal's structure and ground state.", "The gap in r²SCAN is typically 20 to 30% too narrow, by our tests."], "structure": {"cell": {"a": 6.761, "c": 7.428}, "sites": [["Sr", "1a", 0, 0, 0], ["Sr", "2d", "1/3", "2/3", 0.3471], ["P", "2d", "1/3", "2/3", 0.8215], ["O", "2d", "1/3", "2/3", 0.0251], ["S", "6i", 0.1741, 0.8259, 0.7077]], "relaxed_in": "r²SCAN", "starting_structure": "a calculated one, made by putting other elements into a structure from the Materials Project or the Crystallography Open Database and relaxing it with the learned potential PET-OMat"}, "values": {"sites": {"Sr1": {"Vzz_1e21_V_per_m2": -6.29, "asymmetry": 0.0, "isotope": "87Sr", "quadrupole_coupling_size_MHz": 46.4, "highest_NQR_line_MHz": 7.73}, "Sr2": {"Vzz_1e21_V_per_m2": -7.38, "asymmetry": 0.0, "isotope": "87Sr", "quadrupole_coupling_size_MHz": 54.4, "highest_NQR_line_MHz": 9.07}, "P": {"Vzz_1e21_V_per_m2": -2.18, "asymmetry": 0.0}, "O": {"Vzz_1e21_V_per_m2": 8.74, "asymmetry": 0.0, "Vzz_axis": "along c (towards a neighbouring P)", "isotope": "17O", "quadrupole_coupling_size_MHz": 5.41, "highest_NQR_line_MHz": 1.62}, "S": {"Vzz_1e21_V_per_m2": 16.2, "asymmetry": 0.03, "isotope": "33S", "quadrupole_coupling_size_MHz": 27.1, "highest_NQR_line_MHz": 13.6}}}, "ground_state": {"method": "r²SCAN", "program": "dft", "energy_above_hull_meV_per_atom": 53, "magnetic_order": "none"}, "notes_on_the_results": {"notes": ["By Löwdin's projections, O's p orbital along the axis of Vzz holds 1.53 electrons, and the two across it 1.76 each on average. These counts move charge from anions to cations, so they compare only between sites with like neighbours, and to about 0.03 electron. In our tests such counts followed large changes of a gradient, but not always those of about 10%."]}, "run_times": {"this_property": ["r²SCAN single point with electric field gradients (13 atoms, 144 k-points): 15 s on 4 vCPUs (AMD EPYC).", "r²SCAN single point (13 atoms, 144 k-points): 14 s on 4 vCPUs (AMD EPYC).", "Together these used 1.9 vCPU-minutes."]}}